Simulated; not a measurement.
{"formula": "Sr2AlNbO6", "space_group": "Fm-3m", "property": "point defect", "of": {"defect": "Al on Nb's site"}, "method": {"name": "r²SCAN supercell at one k-point, searched from several starting structures in PBEsol, relaxed in VASP, given its energies by single points in our DFT code, corrected for its size, and set against HSE06's band edges", "program": "VASP 6.6.1 for the supercells' structures, with our DFT code for their energies, our DFT code for the band edges and the permittivity, and pydefect 0.10.1 for the correction", "known_error": "This sort of defect wasn't checked systematically, but donors' levels deeper than 0.1 eV were 0.4 eV from measured ones on average, and anion vacancies' 0.6 eV, and localised holes were up to 0.8 eV too deep; formation energies were 0.5 eV off for Schottky and Frenkel pairs, nearly all in halides, and a like calculation of neutral oxygen vacancies was 0.8 eV off. All those tests but the oxygen vacancies' had VASP's energies for the supercells, and not our DFT code's. The cells weren't relaxed again in our DFT code, which would usually change the energies only slightly. A capture's relaxation and emission peak are more sensitive to that."}, "notes": ["Its structure at a charge of 0 isn't described here, and may differ by bonds that are broken or made. Only the nearest neighbours are listed, so longer bonds may be left out. In such a compound of Nb, HSE06's gap may be too wide as well as too narrow, and the levels' depths err with it. The edges' error also passes into the formation energies of charged states, and of those with a shallow or localised carrier.", "The remaining notes are on the crystal's structure and ground state.", "In a wide-gap oxide of Ti, V, Nb, Ta, Mo or W, the gap in r²SCAN is typically 0 to 15% below the measured edge of absorption, by our tests."], "caution": "Some of these results are doubtful; see the notes after them.", "structure": {"cell": {"a": 7.788}, "sites": [["Sr", "8c", 0.25, 0.25, 0.25], ["Al", "4a", 0, 0, 0], ["Nb", "4b", 0.5, 0.5, 0.5], ["O", "24e", 0.2455, 0, 0]], "relaxed_in": "r²SCAN", "starting_structure": "a calculated one from the Materials Cloud three-dimensional crystals database, as copied in the data set Massive Atomic Diversity"}, "values": {"host_band_gap_eV": 4.51, "stable_charges": null, "transition_levels": [{"charges": "+1/0", "above_valence_band_eV": null, "below_conduction_band_eV": null}, {"charges": "0/-1", "above_valence_band_eV": null, "below_conduction_band_eV": null}, {"charges": "-1/-2", "above_valence_band_eV": 1.21, "below_conduction_band_eV": 3.31, "kind": "hole localised at the defect"}], "formation_energy_with_fermi_level_at_valence_band_top_eV": {"+1": null, "0": null, "-1": 3.1, "-2": 4.31}, "formation_energy_with_fermi_level_in_mid_gap_eV": -0.21, "growth_for_these_energies": {"favours_the_defect": "most", "chemical_potentials_from_elements_at_0_K_eV": {"Al": -7.05, "Nb": -9.55}, "in_equilibrium_with": ["O₂ gas at 1000 K and 1 bar", "solid Sr₃Al₄O₉ (structure by analogy)", "solid Sr₁₀Al₆O₁₉ from the Materials Project"]}, "opposite_growth": {"chemical_potentials_from_elements_at_0_K_eV": {"Al": -2.21, "Nb": -0.21}, "in_equilibrium_with": ["solid SrNbO₃ from the Materials Project"], "adds_to_formation_energy_eV": 4.5}, "unpaired_electrons": {"+1": 1, "0": 0, "-1": 1, "-2": 0}, "capture_of_a_carrier": {"charge_before": -1, "captures": "electron", "zero_phonon_line_eV": 3.31, "relaxation_energy_eV": 0.98, "mean_phonon_energy_meV": 61, "huang_rhys_factor": 16.1, "classical_barrier_to_nonradiative_capture_eV": 1.37, "emission_peak_if_radiative_eV": 2.32, "emission_width_at_300_K_eV": 0.64}}, "ground_state": {"method": "r²SCAN", "program": "our DFT code", "energy_above_hull_meV_per_atom": 0, "magnetic_order": "none"}, "notes_on_the_results": {"notes": ["Charges from +2 to −2 were calculated, in a supercell of 60 atoms whose images lie 9.5 Å apart. There, at one mean-value k-point, away from Γ, VASP relaxed 17 defect structures with PBEsol, and then, with r²SCAN, the best at each charge that the defect held. A relaxation stops, often at its first step in the second functional, once it is predicted to gain under 4 meV more in the first or 8 meV in the second, and that gain is counted. One that runs out of steps may have up to 50 meV left. The size correction (after Kumagai and Oba) uses a static permittivity of 26.", "Aligned by the mean electrostatic potential, HSE06's valence-band top lies 0.76 eV below r²SCAN's, and its conduction-band bottom 0.31 eV above r²SCAN's, whose gap is 3.44 eV with the supercell's settings. Unless it is said below, a deep level stays put while those edges move, so its depth changes by that edge's shift.", "The formation energies and levels are from single points in our DFT code with r²SCAN, at the same k-point, on the structures that VASP relaxed: the perfect cell's and the defect's at charges of +2, +1, 0, −1 and −2, and also as the trapped hole distorts it. The elements' energies are our DFT code's too, as the chemical potentials are. The structures, the spins, the orbitals that decide which states count and the relaxation that follows a capture are VASP's. So are r²SCAN's own gap and band edges above, and the energy by which the perfect crystal traps a carrier, which therefore compares only roughly with the energies here.", "At the level (−1/−2) the hole is localised on a pair of O that were 2.76 Å apart. Its energy is taken from the orbital that it empties, in the distorted cell with that orbital filled, since r²SCAN would spread it out, and moves with the valence-band top from r²SCAN to HSE06.", "At a charge of −2, it has 6 O at 1.95 Å, where Nb had 6 O at 1.98 Å. At a charge of +1, with one unpaired electron and 53% of the atoms' spin on three O, it has 6 O at 1.79 to 1.96 Å, where Nb had 6 O at 1.98 Å, and lies 0.3 Å off the site, and 2 O atoms have moved 0.6 to 0.7 Å off their sites, and two O have formed a bond of 1.54 Å. At a charge of −1 the defect has the localised hole. It is shared by two O, which close from 2.76 to 2.56 Å and hold 44% and 34% of its orbital.", "At a charge of −1 the defect can capture an electron from the conduction-band bottom, which frees 3.31 eV. The atoms then move, by 2.0 amu^½ Å in mass-weighted distance, and give 0.98 eV to phonons, so the emission peaks at 2.32 eV. Of that relaxation, 0.42 eV is the correction for the cell's size, mostly for the ions' polarisation beyond it. The motion and its forces are only those within the cell. By the forces that set off that motion, the phonons' mean energy is 61 meV, and so the Huang–Rhys factor is 16. That makes the band 0.58 eV wide at half its height in the cold, and 0.64 eV at 300 K. The two states' parabolas cross 1.4 eV up, which is the classical barrier to capture without light. Any error in HSE06's gap passes into these energies. Stiff modes rule the phonons' mean energy, so the Huang–Rhys factor is a lower bound. The electron is taken from its band's edge, though by this method it first traps itself in this crystal, by 0.37 eV, which would lower the zero-phonon line by as much. In our tests in GaN, this method's emission peaks were 0.15 to 0.9 eV too low.", "This method gives each carrier all of its band edge's move from r²SCAN to HSE06, or none of it, though a carrier may really take a part. Carriers that several atoms near the defect share are given none, which may leave the calculated state too low at a charge of +1. Carriers in a wide orbital are given all of it, which raises the calculated state by 1.5 eV at a charge of +2, and may be too much. So the energy at a charge of +2 or +1 turns on that, and isn't settled. That leaves the list of stable charges and the level (+1/−1) unsettled.", "The closed shell at a charge of 0 came out unstable beside a stable open one, from whose structure it wasn't started. So a lower form or spin of it may have been missed, and its energy and levels aren't settled. By this method a hole also traps itself in the perfect crystal, by perhaps 0.22 eV, so no more than the rest of its depth binds it to the defect.", "These numbers aren't settled, and are only for information. The charges that came out stable are +1, −1 and −2. With the Fermi level at the valence-band top, the formation energy came out at 2.88 eV at a charge of +2, 1.78 eV at +1 and 2.68 eV at 0. Counted from the valence-band top, the runs put the level (+1/−1) at 0.66 eV.", "O₂ is taken as no richer than at 1000 K and 1 bar, and all else is at 0 K. With the Fermi level less than 2.36 eV below the conduction-band bottom its energy is below zero, so it would form until it had pushed the Fermi level back."]}, "run_times": {"this_property": ["Our DFT code, r²SCAN single point (10 atoms, 4×4×4 k-mesh): 4 s on 4 vCPUs (Intel Xeon 6975P-C).", "Our DFT code, HSE06 single point (10 atoms, 4×4×4 k-mesh): 8 s on 16 vCPUs (Intel Xeon).", "Our DFT code, r²SCAN single point with band energies (10 atoms, 6×6×6 k-mesh, bands at 4 k-points): 6 s on 4 vCPUs (Intel Xeon 6975P-C).", "Our DFT code, r²SCAN DFPT Γ-point phonons, permittivity and Born charges with their ground state (10 atoms, 4×4×4 k-mesh, further k-points of its own for the field's response): 24 s on 4 vCPUs (AMD EPYC).", "pydefect, finite-size charge corrections, 23 runs: 1 to 3 s each on 4 vCPUs (AMD EPYC), summing to 47 s.", "Our DFT code, r²SCAN single point, 7 runs (60 atoms, 1 k-point): from 11 s to 36 s (spin-polarised, charged cell) on 4 vCPUs (Intel Xeon), summing to 2.5 min.", "Our DFT code, r²SCAN single point with band energies (10 atoms, 6×6×6 k-mesh, bands at 16 k-points): 9 s on 4 vCPUs (Intel Xeon).", "Its runs, timed or not, include those on the perfect crystal, and any on an element, but not those behind its hull of competing phases."]}}